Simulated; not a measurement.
{"formula": "MgV2O2F6", "space_group": "P1", "property": "piezoelectric response", "method": {"name": "r²SCAN+U (U = 1 eV on V), from the Berry phases and stresses of strained cells, the Born charges and the vibrations at Γ, at 0 K, with those charges from Berry phases, and with the electronic permittivity in HSE06, in its magnetic order", "program": "dft", "known_error": "In our tests of r²SCAN on three crystals like wurtzite, d₃₃ was 2 to 20% from the measured one, and a soft crystal's coefficients, or those whose electrons' and atoms' parts largely cancel, can be much further off; none of those tests was on a magnet."}, "notes": ["Perturbation theory here doesn't take r²SCAN with spin, so the electronic permittivity, on which k² and g rest in part, is HSE06's. In our tests HSE06's electronic permittivity was 5% below the measured one in MnO, and 7 to 25% below PBEsol+U's in four oxides.", "The coefficients are the independent ones of one domain, in Voigt's notation, with x along a and y in the plane of a and b. e is for a held strain, and d for a free crystal. Both change sign in the inverted crystal.", "The remaining notes are on the crystal's structure and ground state.", "In our tests on five chlorides and bromides, the gap in r²SCAN with a U was up to 1.5 eV too narrow. We have tested no fluoride, whose gap may be several eV too narrow.", "r²SCAN+U can choose the wrong magnetic order, or give one to a crystal that really has none.", "A U can give moments to a compound with one d electron that really has none, as it does the metal SrVO₃, and VO₂, whose ions really pair."], "caution": "The crystal's structure or ground state is in some doubt; see the notes after the results.", "values": {"largest_longitudinal_e_C_per_m2": 0.78, "largest_longitudinal_d_pC_per_N": 8.5, "largest_shear_d_pC_per_N": 13.9, "size_of_hydrostatic_d_pC_per_N": 5.1, "largest_longitudinal_g_mV_m_per_N": 136, "largest_thickness_coupling_k2_percent": 9.7, "largest_shear_thickness_coupling_k2_percent": 15.2, "largest_clamped_film_e31f_C_per_m2": 0.44, "largest_harvesting_figure_GPa": 3.6, "e_C_per_m2": {"e11": -0.26, "e12": -0.18, "e13": -0.09, "e14": -0.16, "e15": 0.09, "e16": -0.05, "e21": 0.15, "e22": 0.12, "e23": 0.0, "e24": 0.0, "e25": -0.2, "e26": -0.62, "e31": 0.03, "e32": 0.08, "e33": 0.0, "e34": -0.02, "e35": 0.04, "e36": -0.22}, "d_pC_per_N": {"d11": -3.9, "d12": -2.4, "d13": 1.2, "d14": -8.2, "d15": 2.7, "d16": -2.3, "d21": -0.1, "d22": -0.2, "d23": 0.0, "d24": -0.4, "d25": -8.1, "d26": -11.6, "d31": -0.1, "d32": 0.9, "d33": -0.2, "d34": -0.8, "d35": 2.6, "d36": -4.3}}, "structure": {"cell": {"a": 5.279, "b": 5.279, "c": 5.955, "alpha": 90.31, "beta": 64.75, "gamma": 88.13}, "sites": [["Mg", "1a", 0, 0, 0], ["V", "1a", 0.4322, 0.2797, 0.5536], ["V", "1a", 0.9186, 0.7265, 0.5587], ["O", "1a", 0.2083, 0.4686, 0.5047], ["O", "1a", 0.6855, 0.539, 0.5432], ["F", "1a", 0.1111, 0.8315, 0.2264], ["F", "1a", 0.218, 0.9677, 0.6163], ["F", "1a", 0.2441, 0.2865, 0.9076], ["F", "1a", 0.6629, 0.1695, 0.2228], ["F", "1a", 0.7104, 0.0454, 0.6263], ["F", "1a", 0.826, 0.7271, 0.9045]], "relaxed_in": "r²SCAN+U (U = 1 eV on V)", "starting_structure": "a calculated one from the Materials Project"}, "ground_state": {"method": "r²SCAN+U", "program": "dft", "energy_above_hull_meV_per_atom": 63, "magnetic_order": "ferromagnetic", "kind_of_order_is_decided_in_this_method": false}, "notes_on_the_results": {"notes": ["Elastic constants, with the atoms free and no field: C₁₁ = 72.9, C₁₂ = 16.7, C₁₃ = 23.8, C₂₂ = 72.9, C₂₃ = 27.3, C₃₃ = 61.6, C₄₄ = 22.1, C₅₅ = 21.1 and C₆₆ = 52.4 GPa, among others.", "The longitudinal e is largest in size along (x, y, z) = (−0.61, 0.74, 0.27), at +0.78 C/m². Of that, −0.07 comes from the electrons with the atoms held, and +0.85 from the atoms' shifts.", "A plate's most nearly longitudinal thickness vibration has a coupling k² of up to 9.7%, with the plate's normal along (x, y, z) = (−0.36, 0.84, 0.40). Along it, the static permittivity with the cell held is 6.2, and the stiffness against stretching is 90 GPa. A shear thickness vibration's k² is up to 15.2%, with the normal along (x, y, z) = (0.13, 0.90, 0.42). Its motion is along (x, y, z) = (1.00, 0.00, 0.08), with an e of 0.64 C/m² in size and a stiffness at zero field of 46.3 GPa. The static permittivity along that normal is 5.6.", "In a film that its substrate holds in the plane, the transverse coefficient e₃₁,f, which is the charge on its faces for a stretch in the plane, is up to 0.44 C/m² in size, with the film's normal along (x, y, z) = (0.58, 0.71, 0.40). With that normal, e₃₁,f is +0.44 C/m² for a stretch along (x, y, z) = (0.72, −0.68, 0.14), against +0.19 for one across that. Of the +0.44, 0.00 comes from the electrons with the atoms held, and +0.44 from the atoms' shifts, to which the vibration at 109 cm⁻¹ (70% F and 21% O, by kinetic energy) gives +0.33. The harvesting figure e₃₁,f²/ε is up to 3.6 GPa, with the normal along (x, y, z) = (0.04, 0.24, 0.97), where e₃₁,f is 0.38 C/m² in size and the film's relative permittivity is 4.5.", "In size, the largest longitudinal d is 8.5 pC/N, along (x, y, z) = (0.68, 0.68, 0.28). The largest voltage coefficient g of a plate with electrodes on its faces, which is d over the free crystal's permittivity, both along its normal, is 136 mV m/N, along (x, y, z) = (0.62, 0.71, 0.34). The largest shear coefficient of any cut is 13.9 pC/N in size, with the field along (x, y, z) = (0.00, 0.94, 0.35), and the shear in a plane that contains the field. The hydrostatic coefficient, which is the polarisation that an equal pressure on all sides gives, is 5.1 pC/N in size.", "For comparison, the crystal was relaxed again and calculated wholly in PBEsol, with a U of 2.4 eV on V. Its volume there is 1.5% larger. Its gap on the k-mesh is then 1.14 eV. That gives a largest longitudinal e of 0.74 C/m² and d of 9.1 pC/N. That relaxation, and any run in PBEsol with phonons or Berry phases, count in this record's times, but not in its values.", "The remaining notes are on the crystal's structure and ground state.", "The magnetic order is undecided, since the lowest states are too close to rank with confidence."]}, "run_times": {"this_property": ["r²SCAN+U finite-difference Γ-point phonons with their ground state (11 atoms, 150 k-points, spin-polarised): 8.9 min on 16 vCPUs (Intel Xeon).", "r²SCAN+U single point with Berry-phase polarisation, 80 runs (11 atoms, spin-polarised): from 15 s (294 k-points) to 90 s (7×7×7 k-mesh) on 16 vCPUs, summing to 48 min.", "HSE06 single point (11 atoms, 60 k-points, spin-polarised): 2.8 min on 16 vCPUs (Intel Xeon).", "HSE06 DFPT permittivity and Born charges with their ground state (11 atoms, 60 k-points, further k-points of its own for the field's response, spin-polarised): 2.6 min on 32 vCPUs (AMD EPYC).", "PBEsol+U single point, 4 runs (11 atoms, spin-polarised): from 9 s (36 k-points, light settings) to 16 s (72 k-points) on 4 vCPUs (Intel Xeon), summing to 50 s.", "PBEsol+U single point (11 atoms, 252 k-points, spin-polarised): 21 s on 16 vCPUs (Intel Xeon).", "PBEsol+U search for the lowest filling of the orbitals, 2 runs (11 atoms, 3×3×3 k-mesh, spin-polarised, light settings): 11 to 26 s each on 4 vCPUs (Intel Xeon).", "PBEsol+U relaxation (11 atoms, 72 k-points, spin-polarised, 7 steps): 18 s on 16 vCPUs (Intel Xeon).", "PBEsol+U single point with band energies, 3 runs (11 atoms, 252 k-points, spin-polarised): from 23 s (bands at 45 k-points) to 69 s (bands at 204 k-points) on 16 vCPUs (Intel Xeon), summing to 2.1 min.", "PBEsol+U DFPT Γ-point phonons, permittivity and Born charges with their ground state (11 atoms, 150 k-points, further k-points of its own for the field's response, spin-polarised): 2.1 min on 16 vCPUs (Intel Xeon).", "PBEsol+U single point with Berry-phase polarisation, 13 runs (11 atoms, 294 k-points, spin-polarised): 12 to 43 s each on 16 vCPUs, summing to 5.3 min.", "Together these used 20 vCPU-hours."]}}